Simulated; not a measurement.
{"property": "core-level binding energies and their shifts (XPS)", "surface": "bare Ru(0001)", "species": "PH3 (phosphine), adsorbed whole. Its P is bonded to 1 Ru of the surface.", "structure_from": "r²SCAN+rVV10 in our DFT code relaxed it, after a search with a learned potential. It's the lowest structure found in which the adsorbate stays whole, but the search also met a lower product of a reaction. In that functional it lies at -1.85 eV from the clean slab and the free adsorbate.", "series": ["Core levels after adsorption of the hydrides of Si, P, S and Cl on bare Ru(0001), changing the element", "Core levels after adsorption of the hydrides of group 15 on bare Ru(0001), changing the element", "Core levels after adsorption of the compounds MH3 on bare Ru(0001), changing the central atom M", "Core levels after adsorption of PH3 on the close-packed faces of bare metals, changing the metal", "Core levels after adsorption of PH3 on the metals, nitrides and oxides that meet in selective deposition, changing the surface", "Core levels after adsorption of PH3 on Ru(0001), changing how the surface is ended"], "slab": "The slab was cut from the bulk crystal, with 4 atomic layers. The lowest 2 are held at the bulk's places. Here its cell has 64 Ru, P and 3 H in all, on 1.01 nm², which makes 0.99 of the added species per nm².", "definition": "A binding energy is the energy that takes one electron out of that atom's core shell, with the other electrons relaxed and the nuclei held, as in the main line of an X-ray photoelectron spectrum (XPS). It counts from the Fermi level. For a shift from a gas, the clean face's work function is added. A shift is this line less the other, so that a positive one is a higher binding energy. Its initial-state part is the change in the depth of the shell's Kohn–Sham level without a hole, and its final-state part is the rest, which is negative where the hole is better screened. Satellites, multiplets and vibrations are left out.", "method": "Plane-wave PAW DFT in VASP 6.6.1, in r²SCAN, RPBE and PBEsol, all on that one structure, with a cutoff of 450 eV, real-space projectors, Gaussian smearing of 0.15 eV, a shifted 3×3 mesh, and the Coulomb kernel cut off across the vacuum. The PAW files are Ru, P_GW and H. Each energy is the difference of two self-consistent total energies, with and without the hole (ΔSCF). The hole is spherical and has no spin, and the rest of the core is frozen. The runs have no spin. The electron goes to the Fermi level. Our own classical correction, for a charge and its mirror image with the calculated dipole, takes out the repulsion of the hole's periodic images. Charges are Bader's, from critic2, and count the hole's own. They're only a rough guide to a shift, since a hole makes its atom's basin swell, and the border between two atoms of one element moves easily. So a species' gain of Bader electrons overstates what the hole draws from the slab, most of all where its atom is bonded to the surface. A bond here is a distance within about 0.4 Å of the sum of two covalent radii.", "scale": "The calculation gives only differences, so each functional is made to match one measured line of each element, which no shift depends on: P 2p3/2 at 137.04 eV in PH3 gas (our estimate from the 136.87 eV of Perry et al., 1974, on a later calibration); Ru 3d5/2 at 280 eV from the Fermi level in ruthenium (as given by the X-Ray Data Booklet).", "known_errors": "Our lab check was on faces of metals, clean and with atoms or small molecules. r²SCAN missed 19 measured shifts of the substrate's own top atoms by 0.07 eV on average, or 20% of their mean size (RPBE by 0.06 eV and PBEsol by 0.06 eV), and by 0.1 at most, and had the right sign in 15 of the 15 of 0.2 eV or more. It missed 34 binding energies by 0.20 eV on average, or 0.05% (RPBE by 0.26 eV and PBEsol by 0.27 eV), and by 0.7 at most. In a change of those from one species or surface to another it missed by 0.29 eV, or 23% of the changes' mean size. That met our own marks. It had no case like this one, with such a species on this sort of substrate, so these values' errors may be larger. On the molecules by which we chose the PAW files, r²SCAN's shifts differed on average from those of all-electron PySCF, whose whole core relaxes, by 0.25 eV for P (7%; 6 molecules; 0.10 eV in the final-state part alone) and 0.34 eV for Ru (5%; 3 molecules; 0.07 eV in the final-state part alone). In tests on Al, Cu or Ru, a line moved by 0.02 eV on average and 0.07 at most with the holes twice as far apart, at the same coverage (6 holes, in PBEsol); by 0.01 eV on average and 0.02 at most with a finer k-mesh (6 holes, in PBEsol); by 0.04 eV on average and 0.14 at most with a cutoff of 600 eV and exact projectors (6 holes, in r²SCAN). At the top of a tall species the holes' distance moved one by 0.11 eV. No thicker slab of a metal was tested. No shift of a surface species from a free molecule was checked against measurements, and such a one also has the error of the face's vacuum level. The lines are for this coverage, and include the field of the species in the other cells. In three PBEsol tests outside metals, a quarter of the coverage moved a line by 0.14 to 0.37 eV, or 14 to 27% of the species' change to the vacuum level. A line also depends on its structure: bonds 0.02 Å shorter moved one molecule's Hf 4f by 0.22 eV.", "substrate": {"about": "Its own lines are of a hole in a supercell of 96 atoms of the bulk crystal, at the slab's calculated lattice. The scales' crystals have lattices of their own, so even a pure metal's line can differ a little from the one that sets its scale.", "binding_energy_eV": {"Ru 3d5/2": {"r²SCAN": 279.99, "RPBE": 280.0, "PBEsol": 279.99}}, "clean_face's_work_function_eV": {"r²SCAN": 5.05, "RPBE": 4.87, "PBEsol": 5.17}, "work_function_with_the_species_in_r²SCAN_eV": 4.46}, "lines": [{"line": "P 2p3/2", "atom": "P1", "which_is": "P in PH3, bonded to 3 H, and to Ru of the surface", "atoms_like_it_with_itself": 1, "bond_lengths_ang": {"H": [1.41, 1.41, 1.41], "surface Ru": [2.28]}, "height_over_the_clean_face's_outermost_heavy_atom_ang": 2.4, "binding_energy_eV": {"r²SCAN": 130.65, "RPBE": 130.63, "PBEsol": 130.55}, "shifts": [{"from": "free PH3's P bonded to 3 H", "eV": {"r²SCAN": -1.34, "RPBE": -1.54, "PBEsol": -1.32}, "initial-state_part_in_r²SCAN_eV": 1.89, "final-state_part_in_r²SCAN_eV": -3.23}], "in_r²SCAN": {"bader_charge_without_and_with_the_hole_e": [1.58, 0.26], "species'_gain_of_bader_electrons_with_the_hole": 0.77, "correction_for_the_hole's_images_already_included_eV": -0.02}}, {"line": "Ru 3d5/2", "atom": "Ru2", "which_is": "surface Ru bonded to 9 Ru, and to P of the species", "atoms_like_it_with_itself": 1, "bond_lengths_ang": {"Ru": "2.65 to 2.72", "species P": [2.28]}, "height_over_the_clean_face's_outermost_heavy_atom_ang": 0.1, "binding_energy_eV": {"r²SCAN": 279.72, "RPBE": 279.73, "PBEsol": 279.72}, "shifts": [{"from": "the substrate's own line", "eV": {"r²SCAN": -0.28, "RPBE": -0.27, "PBEsol": -0.28}, "initial-state_part_in_r²SCAN_eV": -0.35, "final-state_part_in_r²SCAN_eV": 0.07}], "in_r²SCAN": {"bader_charge_without_and_with_the_hole_e": [-0.11, -0.4], "correction_for_the_hole's_images_already_included_eV": 0.0}}], "agreement_of_the_functionals": {"shifts_whose_sign_they_agree_on": 2, "shifts_whose_sign_they_disagree_on": 0, "their_mean_span": "0.12 eV, or 15% of the shifts' mean size"}, "clean_face's_top_atoms'_binding_energies_in_r²SCAN_eV": ["Ru bonded to 9 Ru, 0.0 Å deep: 279.65", "Ru bonded to 12 Ru, 2.0 Å deep: 280.16"], "structure": {"about": "In Å, with z along the outward normal. The atoms with lines are numbered, and the rest of the species and the slab's nearest atoms follow.", "cell_ang": [[10.788, 0.0, 0.0], [-5.394, 9.343, 0.0], [0.0, 0.0, 20.0]], "atoms": ["P1 0.00 0.00 0.00", "Ru2 0.00 0.00 -2.28", "H 1.06 -0.61 0.70", "H 0.00 1.23 0.70", "H -1.06 -0.61 0.70", "Ru -1.35 0.78 -4.42", "Ru 0.00 -1.57 -4.42", "Ru 1.35 0.78 -4.42", "Ru -1.37 2.35 -2.37", "Ru 1.35 -2.36 -2.37", "Ru 2.72 0.00 -2.37", "Ru 1.36 2.35 -2.37", "Ru -2.72 0.00 -2.37", "Ru -1.36 -2.36 -2.37"]}, "run_times": ["the ground state of a slab in VASP, in PBEsol and then RPBE and then r²SCAN (68 atoms): 1,649 s on 16 vCPUs (AMD EPYC).", "a core hole of a slab in VASP, in PBEsol and then RPBE and then r²SCAN, 2 runs (68 atoms): 938 to 1,282 s each on 16 vCPUs (AMD EPYC, Intel Xeon)."]}